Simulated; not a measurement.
{"formula": "Dy3CuSiSe7", "space_group": "P6_3", "property": "effective masses", "method": {"name": "r²SCAN without spin–orbit coupling or phonons, as the bare bands' conductivity masses, averaged over each edge's carriers at 300 K", "program": "Our DFT code and BoltzTraP2 26.3.1", "known_error": "We have no test with 4f electrons in the core, and in our tests against HSE06 with spin–orbit coupling, r²SCAN's mean masses were 8% off for the electrons of 12 semiconductors and 13% off for the holes of nine, which were mostly too light."}, "notes": ["A carrier's mass is the harmonic mean over directions.", "The distance to the next band is the least at one k-point, among the states within 0.1 eV of the edge.", "Real 4f levels, which are left out, can lie within the gap, and then take the place of a band edge.", "Coordinates of k are in the reciprocal axes of the conventional cell.", "The remaining notes are on the crystal's structure and ground state.", "Dy is calculated as trivalent, with its 4f electrons held in the core, so their moment and levels are left out. Its PAW file is pslibrary's, regenerated with an added f projector that was set by agreement with VASP.", "r²SCAN puts Cu's and Ag's filled d levels too high, so such a compound's gap is typically 0.6 to 1.1 eV too narrow, and can close."], "structure": {"cell": {"a": 10.275, "c": 6.025}, "sites": [["Dy", "6c", 0.135, 0.3566, 0], ["Cu", "2a", 0, 0, 0.4453], ["Si", "2b", "1/3", "2/3", 0.5902], ["Se", "2b", "1/3", "2/3", 0.216], ["Se", "6c", 0.101, 0.2606, 0.4628], ["Se", "6c", 0.1006, 0.5778, 0.7431]], "relaxed_in": "r²SCAN", "starting_structure": "a calculated one from the Materials Project"}, "values": {"electron_mass_mₑ": 0.74, "electron_masses_by_direction_mₑ": {"in the ab plane": 0.72, "along c": 0.78}, "electron_density_of_states_mass_mₑ": 1.1, "effective_density_of_conduction_states_at_300_K_per_cm3": 2.9e+19, "conduction_bottom_at": "K", "distance_to_the_next_conduction_band_eV": 0.44, "hole_mass_mₑ": 1.0, "hole_masses_by_direction_mₑ": {"in the ab plane": 0.74, "along c": 3.7}, "hole_density_of_states_mass_mₑ": 1.8, "effective_density_of_valence_states_at_300_K_per_cm3": 6.2e+19, "valence_top_at": "near k = (0, 0, 0.29)", "distance_to_the_next_valence_band_eV": 0.0}, "ground_state": {"method": "r²SCAN", "program": "our DFT code", "energy_above_hull_meV_per_atom": 0, "magnetic_order_without_4f_moments": "none"}, "run_times": {"this_property": ["Our DFT code, r²SCAN single point with band energies, 6 runs (24 atoms, 36 k-points): from 21 s (bands at 16 k-points) to 3.3 min (bands at 320 k-points) on 16 vCPUs (AMD EPYC), summing to 9.8 min.", "Our DFT code, r²SCAN single point with band energies (24 atoms, 36 k-points, bands at 1 k-point): 34 s on 4 vCPUs (AMD EPYC).", "BoltzTraP2, band interpolation and Boltzmann transport (24 atoms, 6 bands, 300 irreducible k-points): 9 s on 4 vCPUs (AMD EPYC).", "Together these used 2.7 vCPU-hours."]}}